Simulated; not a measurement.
{"film": "amorphous In–Ga–Zn oxide (In:Ga:Zn = 2:1:2)", "defect": "one added H", "method": "Plane-wave PAW DFT in VASP 6.6.1, with the potentials In_d, Ga_d_GW, Zn, O and H, at 450 eV, in a periodic amorphous cell of about 72 metal atoms, made self-consistent at the one k-point (¼, ¼, ¼). Each run begins with a rough one in PBEsol, which in a charged cell gives a BRMIX warning, as it starts from neutral atoms. Every run is a single point at a structure that r²SCAN relaxed in our DFT code, in a cell that a learned potential had quenched. A defect's structure is a minimum from a search about one site. It needn't be the lowest there, nor its charge the stable one. The cell has one defect for about 100 O, and a uniform background cancels any charge. Its O are matched to the perfect film's by the least movement, which also names any vacant site, and a distance from the defect is from the nearest of that site and its H. r²SCAN and LAK are meta-GGAs, and HSE06 is a screened hybrid. A quadrupole coupling, as NMR sees it, is C_Q = eQV_zz/h, where V_zz is the largest principal value in size of the electric field gradient at the nucleus, with the atoms at rest and no spin. η is that tensor's asymmetry, from 0 to 1, and near 1 the sign of C_Q means little. Q is 2.85783 for ²H, −25.58 for ¹⁷O, 772 for ¹¹⁵In, 107 for ⁷¹Ga and 122 for ⁶⁷Zn, in mb (Pyykkö, Mol. Phys. 116, 1328, 2018), the last good to 8%. The cores are frozen, so their polarisation is left out. The atoms described are any H, any hydroxyl's O, the nearest metal to any H on metal and, where electrons are trapped, the nearby metal or pair of metals whose spheres gain most s electrons in r²SCAN. Beside an H, those must also match the metals that hold the electrons in our DFT code. If that leaves no O or no metal, the most changed one is added, which is that within 4 Å whose 1s level the defect moves most, up or down. In, Ga and Zn count as bonded to O within 2.65, 2.35 and 2.5 Å, and to H within 2.45, 2.2 and 2.25, and H to O within 1.3.", "film's_making": "The film is modelled by 7 cubic, periodic and stoichiometric cells of 161 atoms, with no surface and no hydrogen of their own. A learned potential cooled each from a melt, at 10 K/ps from 1,900 to 700 K, at no pressure. 1 more of this film's cells was dropped for beginning to crystallise. r²SCAN relaxed the cells to zero pressure, though a cube keeps a shear stress of about 1 GPa, and aged them: it put a vacancy (neutral, and +2) or a proton at each O, or a hydride beside each metal atom, relaxed, undid that and relaxed again, and kept any form that was over 0.04 eV lower with no O–O or metal–metal bond. A wider search can still find lower ones. A sputtered or ALD film isn't made so, and its structure may differ.", "known_errors": "Against PySCF's r²SCAN with all electrons in 11 small molecules, the gradients at In, Ga and Zn were on average 10 to 12% too small with the usual potentials, and 2 to 4% with semicore ones, which free the next s and p shells. With either they were about 4% too small at O, and 3% too large at H. In four cells of amorphous InGaZnO₄, semicore potentials raised In's by 10%, Ga's by 9% and Zn's by 4%. No value here is corrected for that. In five defects' cells with the usual potentials, a cutoff of 600 eV or four k-points moved an element's in r²SCAN by under 1% on average. No larger cell was tried, and no second code has repeated a film.", "lab_check": "Against seven measured couplings of Zn, Ga and O in crystalline oxides and hydroxides, r²SCAN's median miss was 20%, which misses our bar of 15%, LAK's 20% and HSE06's 18%. r²SCAN's were 20 to 26% too small at three Ga, 43% at the one Zn, and up to 17% too large at three O. With semicore potentials, which we tried afterwards, its median miss was 18%. We found none at In or H, or in a film.", "series": "Quadrupole couplings: added H atoms in amorphous In–Ga–Zn oxide (In:Ga:Zn = 2:1:2)", "cell": {"name": "cell 4, site 146", "atoms_with_no_defect": "In28 Ga14 Zn28 O91", "side_Å": 12.72, "film's_density_g/cm³": 6.03}, "charge": "−1", "hydrogen_is": "a hydroxyl", "atoms_within_4_Å_of_the_defect_or_described_below,_by_their_numbers_in_this_cell,_xyz_in_Å": "H 161: 0.00 0.00 0.00; O 121: -0.11 -0.96 0.01; O 83: 1.27 1.71 -0.36; Ga 34: 0.51 -1.61 1.81; Ga 41: 0.57 -1.95 -1.62; O 146: -1.95 1.36 1.21; Zn 45: 0.07 1.87 -1.91; O 90: 2.08 -0.64 1.56; Zn 42: 2.66 0.35 -0.04; O 81: 2.22 -0.92 -1.55; Zn 65: -1.96 -2.32 -0.03; O 139: -0.61 -0.63 2.99; Zn 62: -0.80 1.27 2.74; O 113: -1.19 -2.48 -1.78; O 116: -0.94 0.64 -3.12; O 151: -0.69 -3.08 1.40; Ga 28: 1.55 3.05 0.85; O 80: 1.03 2.31 2.50; O 118: -1.25 3.24 -1.13; O 99: -3.21 -1.40 1.20; Ga 40: -2.19 2.99 0.42; Zn 56: 2.26 0.70 2.89; O 87: 1.50 -3.42 -0.86; In 0: 5.16 0.95 1.07", "about_this_form": ["In r²SCAN this form's highest filled level lies over the conduction edge or within 0.3 eV of it, so in a larger cell the band may take its electrons.", "Its H is bonded as at charge +1, and metals nearby trap the two further electrons. Except in Ga-rich films with no In, such forms nearly always lie over their site's form at +1 in HSE06, even with the Fermi level at the conduction edge.", "The film doesn't go back once this defect is undone, so its changes include a lasting rearrangement."], "nuclei": [{"nucleus": "²H of atom 161", "is": "a hydroxyl's H", "neighbours_(and_how_many_O_each_metal_has)": "nearest O at 0.971 and 2.15 Å; its O has Ga at 2.02 Å (5 O), Ga at 2.02 Å (5 O), Zn at 2.29 Å (5 O)", "C_Q_MHz": {"r²SCAN": 0.279, "LAK": 0.279, "HSE06": 0.281}, "η": {"r²SCAN": 0.07, "LAK": 0.07, "HSE06": 0.07}}, {"nucleus": "¹⁷O of atom 121", "is": "a hydroxyl's O", "neighbours_(and_how_many_O_each_metal_has)": "Ga at 2.02 Å (5 O), Ga at 2.02 Å (5 O), Zn at 2.29 Å (5 O); H at 0.971 Å", "from_the_defect_Å": 0.97, "in_the_perfect_film": "Ga at 1.79 Å (4 O), Ga at 1.97 Å (5 O), Zn at 1.99 Å (4 O)", "moved_from_there_Å": 0.64, "in_the_perfect_film_in_r²SCAN": {"C_Q_MHz": -4.54, "η": 0.83}, "C_Q_MHz": {"r²SCAN": -6.52, "LAK": -6.73, "HSE06": -6.56}, "η": {"r²SCAN": 0.77, "LAK": 0.71, "HSE06": 0.78}}, {"nucleus": "¹¹⁵In of atom 0", "is": "a metal with a share of the trapped electrons", "neighbours": "O at 2.10, 2.23, 2.36 and 2.37 Å; nearest metal Zn at 2.81 Å", "from_the_defect_Å": 5.36, "in_the_perfect_film": "O at 2.05, 2.10, 2.15, 2.27 and 2.27 Å; nearest metal Zn at 3.21 Å", "moved_from_there_Å": 0.2, "s_electrons_gained_in_r²SCAN": 0.18, "in_the_perfect_film_in_r²SCAN": {"C_Q_MHz": 251, "η": 0.85}, "C_Q_MHz": {"r²SCAN": -314, "LAK": -323, "HSE06": -341}, "η": {"r²SCAN": 0.61, "LAK": 0.58, "HSE06": 0.59}}], "other_atoms_within_4_Å": {"columns": "the atom (and its neighbours), its distance from the defect in Å, C_Q in MHz in the perfect film in r²SCAN, the same here in r²SCAN, LAK and HSE06, and η here in r²SCAN", "rows": ["O 83 (GaZn2) 2.16 4.88 5.12 4.78 5.29 0.67", "Ga 34 (5 O, was 4 O) 2.48 -21.2 16.6 16.5 17.2 0.79", "Ga 41 (5 O) 2.60 -20.2 -21.9 -22.3 -23.0 0.11", "O 146 (InGaZn) 2.66 4.74 4.48 4.11 4.70 0.24", "Zn 45 (4 O) 2.68 -16.4 14.1 14.3 14.5 0.73", "O 90 (GaZn2, was InZn2) 2.68 4.16 4.58 4.26 4.66 0.38", "Zn 42 (3 O, was 4 O) 2.68 22.0 -9.5 -9.2 -9.5 0.28", "O 81 (In2GaZn) 2.86 1.30 -1.76 -1.68 -1.78 0.30", "Zn 65 (5 O, was 4 O) 3.04 -23.7 -23.2 -23.6 -24.4 0.31", "O 139 (InGaZn2) 3.12 -1.43 1.56 1.52 1.55 0.87", "Zn 62 (4 O) 3.12 22.0 23.2 23.6 23.6 0.32", "O 113 (GaZn2) 3.28 5.17 4.54 4.18 4.69 0.58", "O 116 (InGaZn) 3.32 6.04 5.88 5.48 6.09 0.26", "O 151 (InGaZn2) 3.45 -1.54 -1.51 -1.45 -1.66 0.71", "Ga 28 (4 O) 3.52 -14.9 -15.7 -15.8 -16.6 0.55", "O 80 (InGaZn2) 3.55 1.87 -2.06 -1.95 -2.22 0.96", "O 118 (InGaZn2) 3.65 3.52 3.84 3.59 4.01 0.64", "O 99 (In2Zn2) 3.70 -1.83 -1.79 -1.67 -1.84 0.65", "Ga 40 (4 O) 3.73 -12.4 12.2 12.2 12.5 0.92", "Zn 56 (4 O) 3.74 -24.8 -17.0 -17.1 -17.9 0.52", "O 87 (InGa2) 3.84 3.07 2.92 2.78 3.06 0.87"]}, "run_times": ["r²SCAN ground state, with core levels and field gradients, in VASP, 2 runs (161 to 162 atoms): 571 to 863 s each on 16 vCPUs (Intel Xeon).", "LAK ground state, with core levels and field gradients, in VASP (162 atoms): 979 s on 16 vCPUs (AMD EPYC).", "HSE06 ground state, with core levels and field gradients, in VASP (162 atoms): 3,189 s on 16 vCPUs (Intel Xeon)."]}